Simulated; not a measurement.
{"material": "amorphous Si₄₀N₃₀C₁₉H₁₁ at 2.540 g/cm³", "family": "covalent amorphous films", "design": {"base": "Si", "second": "H", "second_percent": 11, "third": "N", "third_percent": 30, "fourth": "C", "fourth_percent": 19, "packing": 92}, "nominal_atomic_percent": {"C": 19.0, "H": 11.0, "N": 30.0, "Si": 40.0}, "method": "One cell of this glass, which learned potentials quenched from the melt and DFT then relaxed. One cell's values scatter about the glass's. Springs hindered gas molecules from forming while it was hot, and where there is Si they also hinder any O from bonding to C or H. The density is an input. So fast a quench leaves far more dangling bonds than a real film has, and the composition may really crystallise or unmix. VASP then calculated the cells in r²SCAN+rVV10 at one k-point, without spin. A cell counts as relaxed if no force is over 0.15 eV/Å. A learned potential proposes how the ions follow a strain or a field, and directions in which it slides are pinned. That can leave one cell's modulus a fifth too high. The moduli are Voigt's averages, an upper bound. Neighbours are counted within 0.4 Å of the sum of their covalent radii but not across four-membered rings, and their means are over the atoms other than hydrogen. The mean bond length averages each kind of bond's median, and leaves out bonds to hydrogen. The formation energy is from the elements' crystals and molecules, whose runs had their own cutoff and k-meshes, with no correction. The electrons' responses are plain r²SCAN's. The spectrum is of independent electrons on a finer mesh, with the empty bands raised by HSE06's shift. The index is at 633 nm, from ε∞ in a finite field, with that spectrum's dispersion. A defect's absorption can pull a cell's index below √ε∞.", "check_against_measurements": {"summary": "Against measurements on deposited films, at their measured densities, this method's mean error, and its root-mean-square error in a change, were: Young's modulus 15% high and 31% (9 cases, and 4 with no value); index 31% high and 76% (10 cases, and 7 with no value); dielectric constant κ 4% low and 23% (13 cases, and 1 with no value). Over amorphous materials of all sorts, they were 1% high and 2% for 50 bond lengths, and 1% high and 13% for 53 coordination numbers. The index did no better than predicting no change. No formation energy or thermal conductivity was compared.", "properties": {"Young's modulus": {"bar": "missed, with an error in a change of 31%, against a bar of 22% and 143% for predicting no change", "least_change_taken_as_resolved": "37%"}, "dielectric constant κ": {"bar": "missed, with an error in a change of 23%, against a bar of 15% and 40% for predicting no change", "least_change_taken_as_resolved": "27%"}, "mean bond length": {"bar": "missed, with an error in a change of 2.7% among films, against a bar of 2% and 22% for predicting no change", "least_change_taken_as_resolved": "4%"}, "mean coordination number": {"bar": "missed, with an error in a change of 13% (15% among films), against a bar of 10% and 69% for predicting no change", "least_change_taken_as_resolved": "17%"}}, "failed": {"refractive index": "an error in a change of 76%, against a bar of 3.5% and 18% for predicting no change"}}, "atoms_in_the_cell": {"C": 20, "H": 12, "N": 32, "Si": 43}, "density_g_per_cm3": 2.54, "youngs_modulus_gpa": 208.642, "mean_coordination": 3.6, "mean_bond_length_angstrom": 1.84, "formation_energy_ev_per_atom": -0.502, "pressure_gpa": -8.021, "static_dielectric_constant": 9.776, "refractive_index": 2.429, "bulk_modulus_gpa": 108.479, "shear_modulus_gpa": 88.45, "electronic_dielectric_constant": 5.072, "hse06_gap_between_levels_at_gamma_ev": 1.567, "failures": [], "structure_from_the_learned_potential": {"cubic_cell_side_angstrom": 10.765, "positions_angstrom": {"C": [[8.37, 8.337, 8.884], [7.017, 1.034, 2.266], [0.699, 9.999, 2.404], [0.534, 6.767, 3.291], [4.703, 5.983, 2.356], [1.934, 7.914, 0.746], [0.048, 9.675, 9.922], [4.327, 2.745, 1.555], [9.138, 4.761, 4.189], [9.289, 1.551, 10.606], [2.668, 0.275, 0.316], [9.504, 7.993, 1.285], [2.502, 8.935, 8.119], [7.639, 3.424, 6.641], [3.013, 2.777, 9.565], [7.846, 7.321, 6.085], [0.932, 10.559, 5.662], [1.225, 2.665, 1.36], [10.315, 7.729, 4.186], [5.354, 4.521, 10.494]], "H": [[8.802, 10.056, 3.418], [6.525, 0.051, 2.371], [6.605, 7.462, 3.586], [4.423, 4.814, 6.774], [7.635, 8.388, 5.889], [5.976, 0.235, 6.451], [0.115, 5.715, 0.883], [3.624, 10.494, 0.289], [2.627, 7.947, 1.596], [5.783, 5.871, 2.282], [8.452, 9.31, 8.353], [4.463, 6.922, 1.84]], "N": [[5.917, 1.292, 10.034], [0.939, 1.115, 8.413], [4.281, 4.43, 7.705], [5.555, 5.447, 5.271], [6.484, 5.803, 8.071], [10.571, 8.18, 7.182], [4.823, 7.659, 6.878], [6.469, 0.51, 7.3], [2.058, 7.763, 5.427], [7.574, 7.478, 3.277], [3.965, 6.777, 9.39], [0.992, 6.702, 9.233], [2.475, 1.369, 3.569], [6.815, 7.179, 0.159], [4.974, 2.519, 4.497], [5.384, 9.278, 9.165], [7.683, 9.88, 0.016], [7.752, 5.447, 1.539], [10.602, 2.658, 5.985], [8.255, 1.495, 5.119], [2.556, 5.098, 0.375], [8.039, 4.355, 9.756], [2.643, 2.748, 6.203], [1.26, 4.813, 4.82], [9.208, 3.411, 1.53], [6.809, 3.632, 3.391], [1.404, 4.424, 7.615], [9.452, 5.627, 7.827], [3.761, 0.553, 8.045], [9.313, 0.822, 7.658], [0.073, 4.091, 9.922], [10.143, 1.428, 3.221]], "Si": [[4.347, 6.267, 4.169], [2.43, 6.619, 10.259], [1.174, 3.704, 6.097], [0.076, 5.006, 3.627], [0.929, 0.429, 3.765], [1.334, 9.74, 0.66], [5.739, 2.403, 2.818], [2.028, 6.369, 4.433], [10.21, 0.602, 9.233], [0.231, 5.249, 8.621], [8.232, 4.266, 2.634], [6.155, 6.588, 6.556], [7.858, 1.424, 6.848], [7.467, 0.804, 0.279], [2.704, 1.708, 1.729], [0.396, 7.031, 1.439], [7.879, 7.142, 1.588], [9.083, 7.326, 7.524], [2.833, 10.207, 6.886], [3.354, 2.156, 4.799], [4.962, 5.409, 8.929], [4.141, 8.214, 8.444], [8.532, 0.885, 3.547], [1.618, 3.668, 10.69], [2.887, 3.521, 7.873], [6.99, 5.35, 0.015], [3.746, 8.253, 5.62], [7.911, 4.735, 8.056], [0.858, 8.366, 8.595], [9.306, 3.46, 10.53], [6.83, 8.599, 9.875], [0.54, 8.607, 5.67], [4.828, 2.676, 10.457], [6.202, 3.808, 5.054], [2.516, 1.036, 9.254], [10.315, 2.08, 1.622], [5.392, 0.232, 8.664], [8.657, 6.821, 4.493], [9.034, 3.164, 5.396], [10.064, 8.985, 2.771], [4.092, 4.678, 1.132], [9.227, 8.965, 10.47], [0.093, 1.078, 6.835]]}}, "structure_relaxed_by_dft": {"cubic_cell_side_angstrom": 10.765, "positions_angstrom": {"C": [[8.376, 8.319, 8.88], [7.021, 1.039, 2.26], [0.695, 9.995, 2.402], [0.537, 6.754, 3.275], [4.73, 5.967, 2.363], [1.923, 7.922, 0.737], [0.045, 9.675, 9.909], [4.323, 2.751, 1.558], [9.133, 4.765, 4.201], [9.292, 1.547, 10.622], [2.656, 0.285, 0.329], [9.508, 7.975, 1.278], [2.498, 8.948, 8.129], [7.603, 3.438, 6.633], [3.001, 2.778, 9.57], [7.85, 7.314, 6.077], [0.914, 10.567, 5.65], [1.214, 2.697, 1.389], [10.331, 7.721, 4.171], [5.357, 4.51, 10.493]], "H": [[8.744, 10.041, 3.524], [6.527, 0.05, 2.35], [6.614, 7.487, 3.589], [4.439, 4.797, 6.774], [7.673, 8.387, 5.865], [5.959, 0.248, 6.441], [0.105, 5.69, 0.859], [3.609, 10.49, 0.299], [2.61, 7.947, 1.598], [5.81, 5.803, 2.307], [8.486, 9.295, 8.356], [4.555, 6.913, 1.824]], "N": [[5.923, 1.295, 10.034], [0.933, 1.113, 8.418], [4.28, 4.423, 7.708], [5.548, 5.445, 5.282], [6.486, 5.808, 8.072], [10.574, 8.172, 7.17], [4.806, 7.656, 6.886], [6.463, 0.514, 7.289], [2.076, 7.76, 5.416], [7.581, 7.484, 3.27], [3.964, 6.773, 9.398], [0.994, 6.703, 9.233], [2.46, 1.379, 3.563], [6.829, 7.183, 0.152], [4.972, 2.519, 4.503], [5.387, 9.283, 9.16], [7.696, 9.883, 10.759], [7.744, 5.446, 1.541], [10.595, 2.674, 5.981], [8.253, 1.521, 5.123], [2.559, 5.104, 0.383], [8.035, 4.344, 9.755], [2.635, 2.733, 6.218], [1.289, 4.794, 4.801], [9.192, 3.411, 1.538], [6.815, 3.634, 3.406], [1.4, 4.433, 7.604], [9.451, 5.618, 7.824], [3.764, 0.559, 8.048], [9.304, 0.861, 7.669], [0.073, 4.095, 9.917], [10.131, 1.413, 3.219]], "Si": [[4.385, 6.299, 4.172], [2.435, 6.624, 10.265], [1.177, 3.702, 6.092], [0.075, 4.994, 3.635], [0.914, 0.436, 3.763], [1.32, 9.743, 0.645], [5.737, 2.406, 2.819], [2.048, 6.366, 4.415], [10.199, 0.605, 9.238], [0.232, 5.254, 8.614], [8.224, 4.269, 2.642], [6.152, 6.604, 6.559], [7.841, 1.45, 6.848], [7.476, 0.808, 0.283], [2.702, 1.718, 1.741], [0.394, 7.014, 1.414], [7.878, 7.139, 1.582], [9.085, 7.317, 7.515], [2.837, 10.219, 6.909], [3.354, 2.138, 4.812], [4.966, 5.407, 8.927], [4.135, 8.214, 8.456], [8.518, 0.871, 3.559], [1.621, 3.676, 10.69], [2.883, 3.523, 7.879], [6.986, 5.347, 0.012], [3.766, 8.296, 5.614], [7.903, 4.73, 8.055], [0.857, 8.372, 8.593], [9.307, 3.458, 10.529], [6.833, 8.6, 9.862], [0.552, 8.608, 5.664], [4.827, 2.673, 10.454], [6.201, 3.801, 5.068], [2.513, 1.031, 9.265], [10.297, 2.074, 1.617], [5.399, 0.238, 8.659], [8.672, 6.81, 4.487], [9.02, 3.182, 5.402], [10.073, 8.963, 2.76], [4.099, 4.678, 1.14], [9.233, 8.956, 10.465], [0.086, 1.092, 6.834]]}}, "run_times": ["melt and quenches on learned NEPs in LAMMPS, and an anneal on PET-MAD-S 1.6, 6 runs (106 to 108 atoms): 2,938 to 7,627 s each on 4 vCPUs (AMD EPYC, Intel Xeon).", "r²SCAN+rVV10 relaxation in VASP, 6 runs (106 to 108 atoms): 250 to 1,441 s each on 16 vCPUs (AMD EPYC, Intel Xeon).", "r²SCAN response to a field in VASP, 3 runs (107 to 108 atoms): 768 to 2,772 s each on 16 vCPUs (AMD EPYC).", "r²SCAN+rVV10 force constants in VASP, 3 runs (107 to 108 atoms): 431 to 904 s each on 16 vCPUs (AMD EPYC, Intel Xeon).", "r²SCAN+rVV10 elastic constants in VASP, 6 runs (106 to 108 atoms): 619 to 1,175 s each on 16 vCPUs (AMD EPYC, Intel Xeon).", "HSE06 levels in VASP, 4 runs (107 to 108 atoms): 88 to 128 s each on 16 vCPUs (AMD EPYC, Intel Xeon).", "r²SCAN optical spectrum in VASP, 4 runs (107 to 108 atoms): 258 to 468 s each on 16 vCPUs (AMD EPYC, Intel Xeon).", "r²SCAN response to a field in VASP, with no result: 100 s on 16 vCPUs (AMD EPYC)."]}